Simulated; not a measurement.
{"material": "amorphous Ge₄₀Te₅₃S₇", "nominal_atomic_percent": {"Ge": 40.0, "S": 7.0, "Te": 53.0}, "how_its_cells_were_made": "A learned potential (a NEP) cooled 6 melts of about 100 atoms (starting temperature 1200 K) at 0.7 to 2.1 K/ps, under 0.3 GPa, and another, PET-MAD, annealed them. VASP, in r²SCAN+rVV10 without spin, then relaxed each glass's atoms and volume at 0 K. The melts were cooled under a load, which was chosen to bring six trial glasses near their measured densities. So fast a quench leaves more disorder than a real glass has, and the composition may really crystallise or unmix.", "cell": "Number 6 of 6. One cell's values scatter about the glass's.", "atoms_in_the_cell": {"Ge": 40, "S": 7, "Te": 53}, "structure": {"method": "A learned potential's quench, last relaxed in r²SCAN+rVV10 by our DFT code.", "cubic_cell_side_angstrom": 14.463, "positions_angstrom": {"Ge": [[1.14, 0.36, 10.34], [0.02, 10.2, 0.05], [10.25, 2.9, 6.96], [9.65, 2.14, 11.25], [0.04, 6.92, 12.26], [11.65, 5.43, 2.07], [2.22, 4.56, 1.38], [13.44, 11.59, 7.77], [7.49, 11.3, 10.17], [6.4, 6.4, 11.84], [7.47, 12.46, 3.05], [3.17, 1.02, 5.99], [13.54, 8.23, 8.23], [11.91, 12.33, 2.3], [11.88, 14.43, 6.24], [5.33, 7.34, 0.34], [3.3, 4.16, 4.22], [7.49, 13.5, 11.17], [13.32, 5.78, 7.62], [10.12, 6.04, 10.09], [10.53, 10.0, 9.32], [4.65, 6.95, 4.22], [2.86, 4.58, 8.38], [7.91, 14.35, 7.0], [14.01, 10.66, 11.19], [7.1, 10.4, 14.36], [8.25, 13.62, 0.07], [13.77, 1.2, 2.56], [5.95, 9.87, 7.4], [4.34, 13.01, 10.35], [5.94, 9.01, 3.34], [14.0, 13.78, 13.6], [8.87, 8.67, 5.73], [9.26, 4.21, 13.85], [3.25, 0.61, 2.13], [3.47, 5.86, 11.83], [7.39, 6.14, 7.96], [11.91, 6.83, 4.13], [4.5, 11.89, 6.5], [9.95, 1.15, 3.42]], "S": [[13.9, 13.47, 6.64], [8.98, 11.78, 1.16], [5.33, 10.76, 9.79], [2.34, 1.93, 3.91], [8.66, 7.63, 9.09], [5.76, 5.37, 13.89], [7.17, 10.11, 4.87]], "Te": [[8.16, 2.21, 5.42], [12.29, 8.19, 10.6], [3.24, 1.39, 11.7], [12.47, 2.19, 5.06], [11.68, 0.31, 1.06], [9.3, 4.26, 2.05], [4.38, 3.61, 10.45], [5.46, 14.01, 5.27], [2.88, 10.79, 4.79], [13.99, 8.2, 1.58], [5.67, 3.78, 2.98], [13.63, 3.88, 1.54], [9.82, 14.01, 12.37], [7.56, 6.3, 5.32], [7.5, 0.66, 2.03], [2.72, 12.96, 8.23], [12.05, 12.26, 9.87], [9.1, 6.62, 12.72], [9.08, 10.02, 11.77], [4.98, 6.79, 8.67], [1.48, 11.92, 1.32], [11.7, 7.35, 0.17], [10.95, 5.86, 6.39], [8.43, 3.88, 8.96], [7.62, 7.98, 1.54], [5.95, 13.07, 13.29], [7.45, 2.76, 12.72], [5.21, 11.13, 1.84], [1.2, 1.23, 0.44], [1.59, 9.12, 12.65], [8.49, 11.44, 7.79], [0.66, 4.97, 5.91], [3.5, 8.46, 6.27], [0.91, 2.57, 8.26], [4.55, 3.32, 6.56], [1.04, 10.11, 8.54], [3.12, 7.28, 1.75], [6.35, 0.45, 9.3], [10.55, 0.57, 8.44], [10.36, 12.99, 4.61], [4.39, 2.73, 0.78], [1.48, 4.67, 13.2], [14.44, 12.77, 3.49], [13.33, 1.01, 11.53], [1.62, 6.85, 10.0], [13.29, 3.91, 9.51], [10.35, 8.82, 3.46], [12.35, 11.25, 13.44], [5.24, 8.83, 12.67], [11.96, 9.77, 6.65], [11.5, 3.33, 12.83], [0.03, 7.38, 4.71], [1.55, 12.63, 11.97]]}}, "density": {"method": "The volume that VASP's r²SCAN+rVV10 gave after the learned potential's quench.", "known_error": "It was about 4% under the measured density in 32 chalcogenide glasses and films.", "g_per_cm3": 5.43}, "thermal_conductivity": {"method": "Calculated by the harmonic theory of Allen and Feldman, in r²SCAN+rVV10 without spin, by our plane-wave PAW DFT code. That relaxed the cell's atoms again at its volume, to 0.003 eV/Å, and found its force constants by perturbation theory, at 300 eV and Γ. They were interpolated to 4×4×4 wavevectors. The long-ranged forces of the Born charges are left out in this cell, where the filled and empty levels at that k-point, which may be a defect's, lie within 0.5 eV, and the levels there are smeared by 0.05 eV. A mode's diffusivity sums its couplings to the others by the heat flux, and we gave that sum's delta function a Gaussian's standard deviation of 0.32 meV, which is four spacings of the lower half of the modes. The modes have Bose–Einstein statistics, and the structure is frozen at every temperature. Anharmonicity, the long free paths of sound waves, any electrons' heat and a film's interfaces are left out.", "known_error": "It usually reads low, and it failed its check on changes. For about 35 chalcogenide glasses and films at room temperature, it gave a median of about 0.75 of the measured value, and 0.6 to 1.15 for eight in ten. Most bulk selenides read about 0.7, as did Ge₂Sb₂Te₅, the best-measured film, while one laboratory's films and two Te-rich glasses mostly read high. It followed the changes among bulk Ge–Ga–Se glasses, but among like tellurides it did worse than assuming none. Other temperatures are unchecked, and many such glasses soften or crystallise below 600 K.", "at_300_k_w_per_m_k": 0.182, "along_x_y_and_z_at_300_k_w_per_m_k": [0.174, 0.178, 0.194], "by_temperature_w_per_m_k": {"100 K": 0.168, "150 K": 0.176, "200 K": 0.179, "250 K": 0.181, "300 K": 0.182, "400 K": 0.183, "500 K": 0.183, "600 K": 0.183}}, "notes_on_the_results": {"remarks": ["1 of the 6 melts showed Bragg peaks at first, and ended amorphous only when cooled again, faster."]}, "run_times": ["r²SCAN+rVV10 relaxation, perturbation theory and Allen–Feldman sums in our DFT code (100 atoms): 1,008 s on 16 vCPUs (AMD EPYC)."]}